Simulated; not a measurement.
{"formula": "NaBeSb", "space_group": "P6_3/mmc", "property": "spin–orbit splittings at the band edges", "method": {"name": "r²SCAN with spin–orbit coupling", "program": "our DFT code", "known_error": "In our tests on 11 semiconductors with no atom heavier than tellurium, r²SCAN's split-off energies were typically 5% under the measured ones (in Carrier and Wei, arXiv:cond-mat/0403409), while its gaps are usually too narrow, and its spin splittings have had only one test against measurement (Sakano et al., arXiv:1205.3005)."}, "notes": ["The bands, and so the gap, were made self-consistent with spin–orbit coupling, with no atom moved.", "The crystal has an inversion, which with time reversal keeps every level twofold, so no band's spins are split.", "Coordinates of k are in the reciprocal axes of the conventional cell.", "The remaining notes are on the crystal's structure and ground state.", "The gap in r²SCAN is typically 20 to 30% too narrow, by our tests.", "With spin–orbit coupling a gap in r²SCAN is usually too narrow, so it needn't be nearer the real one than the gap without."], "caution": "The crystal's structure or ground state is in some doubt; see the notes after the results.", "values": {"r²SCAN_gap_without_the_coupling_eV": 1.21, "r²SCAN_gap_with_the_coupling_eV": 1.02, "valence_top_at": "Γ", "conduction_bottom_at": "near k = (0.5, 0, 0.27)", "valence_spin_splitting_meV": 0, "valence_spin_splitting_coefficient_α_eV_Å": 0, "conduction_spin_splitting_meV": 0, "conduction_spin_splitting_coefficient_α_eV_Å": 0}, "structure": {"cell": {"a": 4.153, "c": 9.283}, "sites": [["Na", "2a", 0, 0, 0], ["Be", "2c", "1/3", "2/3", 0.25], ["Sb", "2d", "1/3", "2/3", 0.75]], "relaxed_in": "r²SCAN", "starting_structure": "a measured one from the Crystallography Open Database"}, "ground_state": {"method": "r²SCAN", "program": "our DFT code", "energy_above_hull_meV_per_atom": 3, "magnetic_order": "none"}, "notes_on_the_results": {"notes": ["Without the coupling, neither edge is a threefold level that lies clear of the other bands, so no split-off energy is given.", "The remaining notes are on the crystal's structure and ground state.", "Only estimates put some other structures of this formula higher, so one may still be lower. They rest partly on a stored DFT result in VASP's r²SCAN+D3, shifted by a fit to the scale of our DFT code's r²SCAN, and partly on a structure that a learned potential relaxed, and DFT didn't."]}, "run_times": {"this_property": ["Our DFT code, r²SCAN+SOC single point with band energies (6 atoms, 108 k-points, with a search for the band edges over many further k-points): 6 s on 16 vCPUs (AMD EPYC)."]}}